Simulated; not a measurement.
{"material": "amorphous Ga₀.₇La₀.₃O₁.₅ on Si", "family": "amorphous insulators on silicon, germanium and other cubic channels", "design": {"channel": "Si", "host": "Ga", "guest": "La", "share": 0.3, "nitrogen": 0}, "what": "one cell of amorphous Ga₀.₇La₀.₃O₁.₅", "formula": "Ga31La13O66", "method": "Quenched from the melt with the learned potential PET-MAD, which also gave the vibrations, and relaxed with its cell in r²SCAN (our DFT code). The gap with vibrations is from one snapshot, so its difference from the gap at rest is noisy. A gap is at Γ. It passes over one filled level for every 20 anions, and up to as many empty ones that are spread over fewer than ten atoms. The optical permittivity is from r²SCAN in VASP.", "check_against_measurements": {"summary": "This method failed its check, against internal photoemission from one group on 12 channels and photoemission from seven groups on silicon. Between channels, a change in the insulator's conduction edge over the channel's valence edge was 0.68 eV off (root mean square), where 0.5 was allowed and predicting no change gives 0.70. A change of insulator was 0.69 eV off for electrons, against 0.64, and 0.87 for holes, against 0.92. Without silica, both were about twice as far off as predicting no change. Against internal photoemission, the conduction edges of insulators other than silica lay 0.5 eV too low on silicon, on average, and 0.5 eV too high on germanium. Barriers for holes were 0.7 eV too high on average, and Al₂O₃'s and HfO₂'s on silicon 0.9 to 2.3 eV too high. Nine of the alloy channels weren't compared, SiGe among them. The channel's gap, which the barrier for electrons subtracts, is unchecked, as are the density, the permittivity and the bonds.", "properties": {}}, "caveats": ["By our own rule, a cell is partly crystallised if its cations' strongest Bragg peak is over half a perfect crystal's. Glassy ones have 0.15 to 0.4 of it, and some lie between.", "The hybrid's gaps of these glasses can miss those of real films by about 2 eV either way. Silica's is 9.9 eV against a measured 8.9 (Afanas'ev and Stesmans, 2000)."], "quench_ps": 14.7, "partly_crystallised": false, "density_g_cm3": 5.497, "optical_permittivity_zz": 3.683, "gap_ev": {"r2scan": 3.238, "hse06": 4.27, "dielectric_dependent_pbe0": 5.204, "dielectric_dependent_pbe0_with_vibrations": 5.058}, "cations": {"Ga": {"anions_around": 4.323, "median_bond_angstrom": 1.87}, "La": {"anions_around": 7.0, "median_bond_angstrom": 2.503}}, "largest_force_left_ev_angstrom": 0.039, "structure_from_learned_potential": {"lattice_angstrom": [[11.486, 0.0, 0.0], [0.0, 11.486, 0.0], [0.0, 0.0, 11.486]], "sites_fractional": [["Ga", 0.7844, 0.2116, 0.8682], ["O", 0.4786, 0.8522, 0.3436], ["O", 0.3539, 0.8172, 0.7541], ["La", 0.0124, 0.5268, 0.3637], ["O", 0.718, 0.483, 0.622], ["La", 0.9503, 0.1214, 0.1264], ["O", 0.1747, 0.8411, 0.8792], ["O", 0.6299, 0.3804, 0.315], ["La", 0.5449, 0.7852, 0.1524], ["O", 0.002, 0.9382, 0.0568], ["O", 0.6981, 0.7506, 0.4901], ["O", 0.392, 0.7296, 0.0095], ["O", 0.2392, 0.5281, 0.9898], ["Ga", 0.0713, 0.2517, 0.8826], ["O", 0.9422, 0.1989, 0.7976], ["Ga", 0.339, 0.8409, 0.9125], ["La", 0.4636, 0.2662, 0.3882], ["La", 0.575, 0.093, 0.6861], ["La", 0.3669, 0.0577, 0.1501], ["O", 0.3943, 0.4657, 0.4678], ["Ga", 0.8016, 0.7959, 0.3741], ["O", 0.3851, 0.7184, 0.5261], ["O", 0.155, 0.1256, 0.9254], ["La", 0.9115, 0.3482, 0.6075], ["O", 0.7267, 0.8901, 0.269], ["Ga", 0.301, 0.1101, 0.8652], ["O", 0.5346, 0.3929, 0.0346], ["Ga", 0.0242, 0.8975, 0.9091], ["O", 0.917, 0.769, 0.9056], ["Ga", 0.4973, 0.2705, 0.9197], ["O", 0.7377, 0.2409, 0.7117], ["O", 0.2635, 0.2319, 0.5241], ["La", 0.9672, 0.7072, 0.6723], ["Ga", 0.1783, 0.5124, 0.8412], ["Ga", 0.7259, 0.8709, 0.6049], ["O", 0.5845, 0.998, 0.1024], ["Ga", 0.2644, 0.6632, 0.084], ["Ga", 0.0101, 0.6566, 0.9844], ["O", 0.2504, 0.0354, 0.7103], ["O", 0.0174, 0.9358, 0.7526], ["O", 0.0222, 0.3101, 0.0264], ["O", 0.5649, 0.3941, 0.821], ["Ga", 0.0238, 0.9431, 0.415], ["O", 0.4124, 0.4255, 0.2358], ["O", 0.6148, 0.1559, 0.8943], ["Ga", 0.7896, 0.623, 0.1573], ["Ga", 0.467, 0.7724, 0.6557], ["O", 0.31, 0.6403, 0.2365], ["O", 0.8981, 0.3559, 0.226], ["O", 0.1615, 0.3562, 0.7998], ["Ga", 0.1194, 0.8979, 0.1613], ["Ga", 0.7672, 0.2998, 0.3007], ["O", 0.7202, 0.485, 0.1097], ["Ga", 0.6656, 0.0143, 0.9656], ["O", 0.2808, 0.8753, 0.1699], ["O", 0.4329, 0.0595, 0.5216], ["Ga", 0.2777, 0.0753, 0.5582], ["O", 0.8146, 0.0806, 0.963], ["O", 0.0407, 0.5888, 0.8415], ["O", 0.9077, 0.8546, 0.4901], ["O", 0.2637, 0.5511, 0.7087], ["Ga", 0.8295, 0.1035, 0.4604], ["Ga", 0.566, 0.4595, 0.1863], ["O", 0.072, 0.8368, 0.3047], ["O", 0.7613, 0.1615, 0.2148], ["O", 0.5372, 0.6308, 0.6668], ["La", 0.2741, 0.8042, 0.3658], ["O", 0.1952, 0.6037, 0.439], ["Ga", 0.8905, 0.4019, 0.0698], ["Ga", 0.6693, 0.0355, 0.2355], ["O", 0.7672, 0.7483, 0.7174], ["O", 0.5264, 0.2866, 0.5912], ["O", 0.561, 0.8937, 0.6165], ["O", 0.9298, 0.5603, 0.0831], ["O", 0.0176, 0.3487, 0.4521], ["Ga", 0.9201, 0.0563, 0.7094], ["O", 0.7936, 0.3559, 0.9419], ["Ga", 0.1965, 0.885, 0.7227], ["Ga", 0.7501, 0.7593, 0.9088], ["O", 0.1747, 0.9976, 0.4597], ["Ga", 0.2513, 0.6462, 0.5833], ["O", 0.1558, 0.7773, 0.6114], ["Ga", 0.6835, 0.61, 0.7169], ["O", 0.9581, 0.5504, 0.5632], ["O", 0.7283, 0.7382, 0.0698], ["O", 0.3737, 0.2135, 0.008], ["O", 0.6418, 0.876, 0.8935], ["Ga", 0.5387, 0.9672, 0.4362], ["O", 0.5384, 0.0847, 0.315], ["O", 0.6959, 0.0111, 0.4882], ["Ga", 0.3001, 0.5082, 0.3375], ["O", 0.7048, 0.597, 0.8757], ["O", 0.3124, 0.2119, 0.265], ["O", 0.3778, 0.9903, 0.9415], ["O", 0.9409, 0.0656, 0.3458], ["La", 0.1292, 0.2096, 0.3642], ["O", 0.1168, 0.7278, 0.0798], ["O", 0.4052, 0.2071, 0.7854], ["Ga", 0.6613, 0.4579, 0.9505], ["O", 0.7725, 0.9942, 0.7059], ["O", 0.582, 0.6131, 0.2468], ["Ga", 0.6345, 0.3597, 0.68], ["O", 0.7829, 0.2571, 0.4542], ["O", 0.9497, 0.1204, 0.5686], ["O", 0.135, 0.067, 0.1977], ["La", 0.3399, 0.3629, 0.6575], ["O", 0.8425, 0.656, 0.3033], ["La", 0.5672, 0.5948, 0.4503], ["La", 0.2695, 0.3577, 0.1078], ["O", 0.1744, 0.4183, 0.2805]]}, "structure_after_r2scan": {"lattice_angstrom": [[11.452, -0.16, -0.038], [-0.16, 11.472, -0.069], [-0.038, -0.069, 11.553]], "sites_fractional": [["Ga", 0.7841, 0.2122, 0.8697], ["O", 0.4701, 0.8701, 0.33], ["O", 0.3505, 0.806, 0.7552], ["La", 0.0117, 0.5226, 0.3626], ["O", 0.7193, 0.4861, 0.6287], ["La", 0.9519, 0.1175, 0.1245], ["O", 0.1731, 0.8396, 0.876], ["O", 0.6346, 0.3846, 0.3177], ["La", 0.5489, 0.7841, 0.1524], ["O", 0.9997, 0.9352, 0.0534], ["O", 0.6915, 0.7553, 0.4888], ["O", 0.3916, 0.7314, 0.011], ["O", 0.2376, 0.5283, 0.9891], ["Ga", 0.0732, 0.2468, 0.8828], ["O", 0.9405, 0.2015, 0.7974], ["Ga", 0.3385, 0.8378, 0.9114], ["La", 0.4646, 0.2695, 0.3904], ["La", 0.5722, 0.0942, 0.6854], ["La", 0.3709, 0.0546, 0.1507], ["O", 0.3912, 0.4664, 0.4704], ["Ga", 0.7983, 0.7976, 0.3748], ["O", 0.3846, 0.7206, 0.5243], ["O", 0.1473, 0.1131, 0.9131], ["La", 0.9119, 0.3468, 0.6062], ["O", 0.7245, 0.8942, 0.2721], ["Ga", 0.2995, 0.1067, 0.8656], ["O", 0.5307, 0.3886, 0.0392], ["Ga", 0.0271, 0.9025, 0.9047], ["O", 0.9186, 0.7678, 0.9008], ["Ga", 0.4956, 0.2671, 0.9216], ["O", 0.7367, 0.2445, 0.7151], ["O", 0.2678, 0.2296, 0.5254], ["La", 0.9627, 0.7064, 0.6696], ["Ga", 0.1776, 0.5123, 0.84], ["Ga", 0.7201, 0.8717, 0.609], ["O", 0.5844, 0.9979, 0.102], ["Ga", 0.2622, 0.665, 0.084], ["Ga", 0.0098, 0.6572, 0.9772], ["O", 0.2591, 0.0283, 0.7071], ["O", 0.0165, 0.9366, 0.7492], ["O", 0.0246, 0.3039, 0.0273], ["O", 0.5656, 0.3929, 0.8263], ["Ga", 0.0235, 0.9421, 0.4117], ["O", 0.416, 0.4285, 0.242], ["O", 0.6133, 0.1542, 0.8958], ["Ga", 0.7989, 0.6258, 0.1569], ["Ga", 0.4659, 0.7681, 0.6572], ["O", 0.3071, 0.6393, 0.2347], ["O", 0.8975, 0.3666, 0.2263], ["O", 0.1663, 0.3531, 0.805], ["Ga", 0.1161, 0.8957, 0.1584], ["Ga", 0.7686, 0.3009, 0.2996], ["O", 0.713, 0.4941, 0.1117], ["Ga", 0.664, 0.0129, 0.9642], ["O", 0.2769, 0.8761, 0.1676], ["O", 0.4358, 0.0602, 0.5179], ["Ga", 0.2804, 0.0733, 0.5571], ["O", 0.8143, 0.0816, 0.9624], ["O", 0.0387, 0.5843, 0.8373], ["O", 0.9069, 0.8567, 0.489], ["O", 0.2573, 0.5479, 0.7036], ["Ga", 0.8306, 0.1026, 0.4601], ["Ga", 0.5684, 0.4644, 0.1912], ["O", 0.07, 0.8363, 0.3015], ["O", 0.7661, 0.1655, 0.209], ["O", 0.533, 0.6258, 0.6684], ["La", 0.2728, 0.804, 0.3634], ["O", 0.1948, 0.6032, 0.4356], ["Ga", 0.8986, 0.3995, 0.0689], ["Ga", 0.6725, 0.0388, 0.232], ["O", 0.7648, 0.7497, 0.7165], ["O", 0.527, 0.2921, 0.5922], ["O", 0.5592, 0.8939, 0.6309], ["O", 0.9308, 0.5599, 0.0779], ["O", 0.021, 0.3462, 0.4524], ["Ga", 0.9201, 0.0566, 0.7095], ["O", 0.7926, 0.356, 0.9483], ["Ga", 0.1991, 0.8795, 0.7207], ["Ga", 0.7531, 0.7597, 0.915], ["O", 0.1762, 0.9965, 0.457], ["Ga", 0.2501, 0.645, 0.581], ["O", 0.1534, 0.7734, 0.6081], ["Ga", 0.6789, 0.6113, 0.7236], ["O", 0.956, 0.5492, 0.5582], ["O", 0.7373, 0.7423, 0.0754], ["O", 0.3663, 0.2097, 0.0056], ["O", 0.6406, 0.8687, 0.9022], ["Ga", 0.5405, 0.9774, 0.4268], ["O", 0.5481, 0.0975, 0.3129], ["O", 0.6931, 0.012, 0.4916], ["Ga", 0.3005, 0.5096, 0.339], ["O", 0.7032, 0.5979, 0.8803], ["O", 0.3176, 0.2103, 0.2637], ["O", 0.3776, 0.9889, 0.9396], ["O", 0.9414, 0.065, 0.3464], ["La", 0.1337, 0.2094, 0.3637], ["O", 0.1157, 0.7278, 0.0768], ["O", 0.4043, 0.2061, 0.7859], ["Ga", 0.6605, 0.4576, 0.9562], ["O", 0.77, 0.9967, 0.7088], ["O", 0.5783, 0.6181, 0.2571], ["Ga", 0.6357, 0.3621, 0.6862], ["O", 0.7848, 0.2556, 0.4511], ["O", 0.9478, 0.1235, 0.5708], ["O", 0.1333, 0.0665, 0.1963], ["La", 0.3415, 0.3639, 0.6605], ["O", 0.844, 0.6581, 0.3056], ["La", 0.5742, 0.5847, 0.4558], ["La", 0.2785, 0.3609, 0.1084], ["O", 0.1765, 0.4137, 0.2786]]}, "run_times": ["r²SCAN and HSE06 on the channel's crystal in our DFT code (8 atoms): 26 s on 16 vCPUs (Intel Xeon).", "melt, quench and vibrations of the glass with PET-MAD, 6 runs (110 atoms): 2,266 to 2,457 s each on 4 vCPUs (AMD EPYC).", "r²SCAN relaxation of the glass in our DFT code, 6 runs (110 atoms): 172 to 294 s each on 16 vCPUs (AMD EPYC, Intel Xeon).", "levels of the glass in our DFT code, once with HSE06 and twice with dielectric-dependent PBE0, 6 runs (110 atoms): 344 to 837 s each on 16 vCPUs (AMD EPYC, Intel Xeon).", "melt and quench of the insulator on the channel with PET-MAD, 10 runs (229 atoms): 842 to 1,359 s each on 16 vCPUs (AMD EPYC).", "r²SCAN relaxation of the stack in our DFT code, 10 runs (229 atoms): 112 to 418 s each on 16 vCPUs (AMD EPYC, Intel Xeon)."]}